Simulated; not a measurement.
{"formula": "CdBeS2", "space_group": "I-42d", "property": "point defect", "of": {"defect": "Cl on S's site"}, "method": {"name": "HSE06 supercell at one k-point, with the atoms held where r²SCAN left them after a search in PBEsol, and corrected for its size", "program": "VASP 6.6.1, with our DFT code for the band gap and the permittivities, and pydefect 0.10.1 for the correction"}, "notes": ["Charges from +1 to −1 were calculated, in a supercell of 48 atoms whose images lie 10.0 Å apart. There, at one mean-value k-point, away from Γ, VASP relaxed eleven defect structures with PBEsol, and then, with r²SCAN, the best at each charge that the defect held. A relaxation stops, often at its first step in the second functional, once it is predicted to gain under 4 meV more in the first or 8 meV in the second, and that gain is counted. One that runs out of steps may have up to 50 meV left. The size correction (after Kumagai and Oba) uses a static permittivity of 8.9 to 9.0 by axis.", "Only the nearest neighbours are listed, so longer bonds may be left out.", "The remaining notes are on the crystal's structure and ground state.", "The gap in r²SCAN is typically 20 to 30% too narrow, by our tests."], "caution": "Some of these results are doubtful; see the notes after them.", "values": {"host_band_gap_eV": 3.52, "stable_charges": null, "transition_levels": [{"charges": "+1/-1", "above_valence_band_eV": null, "below_conduction_band_eV": null}]}, "structure": {"cell": {"a": 5.47, "c": 10.183}, "sites": [["Cd", "4a", 0, 0, 0], ["Be", "4b", 0, 0, 0.5], ["S", "8d", 0.3137, 0.25, 0.125]], "relaxed_in": "r²SCAN", "starting_structure": "a calculated one from the Alexandria database"}, "ground_state": {"method": "r²SCAN", "program": "our DFT code", "energy_above_hull_meV_per_atom": 36, "magnetic_order": "none"}, "notes_on_the_results": {"notes": ["VASP then ran HSE06 on two of the defect's structures and on the perfect cell, with the atoms held. Those are the states that were stable in r²SCAN or might become so, and the hybrid hasn't tested any other charge. The valence-band top is the perfect cell's highest level, moved by r²SCAN's step from its k-point to the true top, and the gap of 3.5 eV is HSE06's by our DFT code.", "As the Fermi level rises through the gap, the defect's charge seems to go from +1 to −1. (+1/−1) isn't settled: at a charge of 0, the search for a trapped electron found only one that has at most a quarter of its orbital on any one atom, and whose depth this method can't give. Such a carrier can still be a small polaron that one atom shares with its neighbours. By r²SCAN or r²SCAN+rVV10, with the self-interaction taken out, most that we examined had over two thirds of their orbital on seven atoms. Whatever that state's energy, the charges +1 and −1 cross 3.15 eV above the valence-band top and 0.37 eV below the conduction-band bottom, so the donor level is at least that deep. The charge of −1 may not be stable at all, since the state at a charge of 0 may lie lower.", "Counting from the valence-band top, the study from r²SCAN's energies, in the same gap, has (+1/−1) unsettled at 3.12 eV.", "At a charge of +1, it has 2 Be at 2.25 Å and 2 Cd at 2.82 to 2.84 Å, where S had 2 Be at 2.13 Å and 2 Cd at 2.54 Å. At a charge of −1, it has 2 Be at 2.08 Å and 1 Cd at 2.97 Å, where S had 2 Be at 2.13 Å and 2 Cd at 2.54 Å (of which 1 Cd is now 3.02 Å away), and lies 0.9 Å off the site.", "HSE06 often makes so wide a gap too narrow, by a few tenths of an eV or, in the widest, by over 2 eV, so levels may lie further from one edge or both than is given, and one just inside the true gap may be missed."], "on_the_method": {"known_error": "Twenty donors' levels were 0.13 eV from measured ones on average, but the eight deeper than 0.1 eV were 0.3 off and the worst 1.2."}}, "run_times": {"this_property": ["Our DFT code, r²SCAN single point (8 atoms, 75 k-points): 7 s on 4 vCPUs (Intel Xeon).", "Our DFT code, HSE06 single point (8 atoms, 75 k-points): 28 s on 16 vCPUs (Intel Xeon).", "Our DFT code, r²SCAN single point with band energies (8 atoms, 147 k-points, bands at 4 k-points): 8 s on 4 vCPUs (Intel Xeon).", "Our DFT code, r²SCAN DFPT Γ-point phonons, permittivity and Born charges with their ground state (8 atoms, 5×5×5 k-mesh, further k-points of its own for the field's response): 19 s on 16 vCPUs (AMD EPYC).", "pydefect, finite-size charge corrections, 15 runs: 2 to 4 s each on 4 vCPUs (Intel Xeon), summing to 34 s.", "Its runs, timed or not, include those on the perfect crystal, and the semilocal search for the defect's structures."]}}